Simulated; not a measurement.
{"formula": "La3GaAl3", "space_group": "C2/m", "property": "relaxed structure and formation energy", "method": {"name": "r²SCAN", "program": "dft", "known_error": "On alloys and other crystals with few anions or none in our tests, it missed measured formation enthalpies by 0.05 eV per atom and volumes by 1.5% on average. Its competing phases and elements may have used any of our builds. Put on one zero, their energies agreed within 0.13 meV per atom in nine of ten, but about one magnetic run in fifty ended in another state."}, "notes": ["The hull is built from a list of measured and predicted phases of these elements, in the same method. Most of those were relaxed by a learned potential and then loosely by DFT, which in a few left the potential's cell as it was.", "The states at the Fermi level are averaged over about 0.1 eV.", "A label such as La1 counts that element's sites, in the structure's order.", "The formation energy is relative to double hcp La, α-Ga and fcc Al.", "Our list of phases has no other structure of this formula, so none was compared."], "caution": "Some of these results are doubtful; see the notes after them.", "structure": {"cell": {"a": 11.356, "b": 4.664, "c": 15.053, "beta": 109.66}, "sites": [["La", "4i", 0.0387, 0, 0.384], ["La", "4i", 0.0989, 0, 0.9164], ["La", "4i", 0.2502, 0, 0.2226], ["Ga", "4i", 0.2539, 0, 0.6076], ["Al", "4i", 0.3643, 0, 0.4599], ["Al", "4i", 0.396, 0, 0.9261], ["Al", "4i", 0.4492, 0, 0.7643]], "relaxed_in": "r²SCAN", "before_relaxation": {"source": "a calculated one from the Alexandria database", "space_group": "C2/m", "cell": {"a": 11.413, "b": 4.604, "c": 15.271, "beta": 111.83}, "sites": [["La", "4i", 0.0189, 0, 0.3814], ["La", "4i", 0.1147, 0, 0.9317], ["La", "4i", 0.2374, 0, 0.231], ["Ga", "4i", 0.2703, 0, 0.6092], ["Al", "4i", 0.3556, 0, 0.4609], ["Al", "4i", 0.4013, 0, 0.9191], ["Al", "4i", 0.4744, 0, 0.7714]]}}, "values": {"formation_energy_eV_per_atom": -0.503, "energy_above_hull_meV_per_atom": 60, "cohesive_energy_eV_per_atom": 4.13, "band_gap_eV": 0.0, "states_at_fermi_level_per_eV_per_atom": 0.51, "unenhanced_sommerfeld_coefficient_mJ_per_K2_per_mol_of_atoms": 1.2, "density_g_per_cm3": 5.02, "volume_Å3_per_atom": 26.82, "magnetic_order": "ferromagnetic", "kind_of_order_is_decided_in_this_method": false, "net_moment_μB_per_formula_unit": 1.11, "dimensions_of_bonding": 3, "is_polar": false, "nearest_neighbours_Å": {"Al–Al": 2.64, "Ga–Al": 2.64, "La–Al": 3.23}, "neighbours": {"La1": "7 Al at 3.23 to 3.49 Å, 4 Ga (2 at 3.29, 1 at 3.37 and 1 at 3.43 Å) and 4 La (1 at 3.88, 1 at 3.95 and 2 at 4.09 Å)", "La2": "7 Al (4 at 3.31, 2 at 3.32 and 1 at 3.33 Å) and 4 La (1 at 3.81, 2 at 3.89 and 1 at 3.90 Å)", "La3": "6 Al at 3.27 to 3.37 Å, 2 Ga at 3.47 Å and 6 La at 3.81 to 4.09 Å", "Ga": "4 Al (1 at 2.64, 2 at 2.71 and 1 at 2.90 Å) and 6 La at 3.29 to 3.47 Å", "Al1": "3 Ga (2 at 2.71 and 1 at 2.90 Å), 1 Al at 2.91 Å and 6 La at 3.23 to 3.49 Å", "Al2": "2 Al at 2.64 and 2.70 Å (111° apart) and 7 La at 3.27 to 3.33 Å", "Al3": "1 Ga at 2.64 Å, 1 Al at 2.70 Å (Ga–Al–Al 116°) and 7 La at 3.26 to 3.35 Å"}, "shortest_distances_of_other_pairs_Å": {"Ga–Ga": 3.97}, "lowest_mixture_of_other_formulas": [{"formula": "LaAl", "space_group": "Cmcm", "share_of_atoms": 0.571, "formation_energy_eV_per_atom": -0.466, "structure_is_from": "the Materials Project"}, {"formula": "LaGaAl", "space_group": "P-6m2", "share_of_atoms": 0.429, "formation_energy_eV_per_atom": -0.691, "structure_is_by_analogy": true}], "energy_above_that_mixture_meV_per_atom": 60}, "notes_on_the_results": {"notes": ["DFT reaches this structure both by itself and after a learned potential has taken the relaxation's first steps. No distortion of lower symmetry was looked for, except any that an order of spins or orbitals brings, so the crystal may be unstable against one.", "The magnetic order is undecided, since the lowest states are too close to rank with confidence. DFT often gives a metal weak moments that the real one lacks, so this one's may not be real."]}, "run_times": {"relaxation_and_ground_state": ["The learned potential PET-MAD, first guess at the structure, which DFT may not use (14 atoms): 13 s on 4 vCPUs (AMD EPYC).", "r²SCAN single point, 2 runs (14 atoms, 30 k-points, spin-polarised): 28 s each on 4 vCPUs (AMD EPYC).", "r²SCAN single point, 19 runs: from 9 s (14 atoms, 108 k-points, light settings) to 92 s (28 atoms, 150 k-points, spin-polarised) on 16 vCPUs (AMD EPYC), summing to 11 min.", "r²SCAN relaxation, 3 runs (14 atoms, spin-polarised): from 20 s (36 k-points, 5 steps) to 83 s (120 k-points, 9 steps) on 16 vCPUs (AMD EPYC), summing to 2.7 min.", "r²SCAN single point with band energies (14 atoms, 300 k-points, bands at 178 k-points, spin-polarised): 81 s on 16 vCPUs (AMD EPYC).", "Together these used 4.2 vCPU-hours."]}}